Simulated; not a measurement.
{"material": "amorphous Sb₁₂Ge₁₁Te₇₇", "family": "infrared chalcogenide glasses", "design": {"base": "Te", "second": "Ge", "second_percent": 11, "third": "Sb", "third_percent": 12, "fourth": null, "fourth_percent": 0}, "nominal_atomic_percent": {"Ge": 11.0, "Sb": 12.0, "Te": 77.0}, "method": "One cell of this glass, which learned potentials quenched from the melt and DFT then relaxed. One cell's values scatter about the glass's. The melts were cooled under a load, which was chosen to bring six trial glasses near their measured densities. So fast a quench leaves more disorder than a real glass has, and the composition may really crystallise or unmix. VASP then calculated the cells in r²SCAN+rVV10 at one k-point, without spin. A cell counts as relaxed if no force is over 0.15 eV/Å. A learned potential proposes how the ions follow a strain or a field, and directions in which it slides are pinned. That can leave one cell's modulus a fifth too high. The moduli are Voigt's averages, an upper bound. Neighbours are counted within 0.4 Å of the sum of their covalent radii but not across four-membered rings, and their means are over the atoms. The mean bond length averages each kind of bond's median. The formation energy is from the elements' crystals and molecules, whose runs had their own cutoff and k-meshes, with no correction. The electrons' responses are plain r²SCAN's. The spectrum is of independent electrons on a finer mesh, with the empty bands raised by HSE06's shift. Tauc's line is fitted where α is 100,000 to 400,000 per cm. The index is at 1550 nm, from that spectrum alone. The index leaves out the defects' absorption, below the Tauc gap or under 0.25 eV in r²SCAN. A nearly gapless cell's index can be a fifth from the others'.", "check_against_measurements": {"summary": "Against measurements on chalcogenide films and glasses, this method's mean error, and its root-mean-square error in a change, were: density 3% low and 4% (32 cases, and 1 with no value); Young's modulus 14% low and 20% (32 cases); index 7% high and 11% (18 cases); dielectric constant κ 4% high and 24% (8 cases, and 2 with no value); Tauc gap 22% low and 29% (27 cases). Over amorphous materials of all sorts, they were 1% high and 2% for 50 bond lengths, and 1% high and 13% for 53 coordination numbers. Between like materials the Tauc gap did no better than predicting no change. There were too few cases to judge dielectric constant κ. No formation energy or thermal conductivity was compared.", "properties": {"density": {"bar": "met", "least_change_taken_as_resolved": "10%"}, "Young's modulus": {"bar": "missed, with an error in a change of 20%, against a bar of 13% and 44% for predicting no change", "least_change_taken_as_resolved": "22%"}, "refractive index": {"bar": "missed, with an error in a change of 11%, against a bar of 3.5% and 22% for predicting no change", "least_change_taken_as_resolved": "13%"}, "mean bond length": {"bar": "missed, with an error in a change of 2.7% among films, against a bar of 2% and 22% for predicting no change", "least_change_taken_as_resolved": "4%"}, "mean coordination number": {"bar": "missed, with an error in a change of 13% (15% among films), against a bar of 10% and 69% for predicting no change", "least_change_taken_as_resolved": "17%"}}, "failed": {"Tauc gap, between like materials": "an error in a change of 29%, against a bar of 9% and 24% for predicting no change"}}, "atoms_in_the_cell": {"Ge": 11, "Sb": 12, "Te": 77}, "density_g_per_cm3": 5.655, "youngs_modulus_gpa": 21.559, "mean_coordination": 2.54, "mean_bond_length_angstrom": 2.797, "formation_energy_ev_per_atom": 0.062, "refractive_index": 4.806, "tauc_gap_ev": 0.521, "bulk_modulus_gpa": 17.115, "shear_modulus_gpa": 8.356, "hse06_gap_between_levels_at_gamma_ev": 0.473, "failures": ["It gave no response to a field. Its gap in r²SCAN is under 0.25 eV, which is too narrow for a finite field."], "structure_from_the_learned_potential": {"cubic_cell_side_angstrom": 15.041, "positions_angstrom": {"Ge": [[10.405, 5.625, 1.556], [14.23, 6.995, 7.501], [0.075, 12.998, 3.501], [12.361, 3.308, 11.945], [13.004, 6.435, 13.255], [13.546, 13.389, 9.763], [8.513, 4.727, 4.323], [8.006, 13.097, 3.489], [8.839, 0.059, 10.704], [5.507, 14.711, 9.552], [3.257, 2.328, 6.664]], "Sb": [[0.629, 9.305, 4.023], [11.286, 8.347, 12.399], [2.523, 5.838, 4.72], [11.536, 1.435, 8.307], [6.668, 14.901, 6.161], [5.233, 7.734, 12.876], [3.579, 13.994, 4.079], [10.641, 7.052, 8.684], [12.523, 10.165, 5.025], [0.052, 3.79, 1.048], [13.069, 11.252, 0.851], [5.584, 10.665, 10.174]], "Te": [[7.386, 0.471, 13.095], [5.885, 3.612, 14.79], [14.181, 9.994, 13.345], [14.105, 5.159, 11.213], [7.059, 1.75, 9.214], [6.839, 11.936, 13.719], [2.996, 5.288, 10.086], [10.223, 9.878, 8.796], [11.479, 2.103, 3.522], [5.741, 5.545, 10.494], [9.497, 7.03, 3.75], [10.342, 14.506, 0.982], [10.913, 13.536, 8.991], [7.383, 12.936, 9.399], [3.407, 8.661, 10.968], [5.005, 4.324, 6.918], [13.373, 0.867, 5.993], [6.234, 12.265, 5.183], [3.623, 5.198, 14.607], [3.264, 10.344, 3.892], [14.838, 4.492, 8.042], [9.78, 10.502, 5.691], [12.024, 4.108, 7.126], [15.028, 7.471, 14.463], [0.836, 12.182, 5.88], [10.035, 8.325, 14.997], [13.156, 12.816, 12.541], [6.233, 6.842, 1.543], [10.175, 2.772, 10.669], [13.788, 7.947, 9.953], [13.124, 4.335, 3.142], [7.047, 14.3, 1.37], [7.2, 9.275, 8.078], [1.407, 8.033, 6.677], [6.376, 3.134, 11.862], [1.007, 6.87, 2.621], [12.266, 7.29, 5.806], [9.491, 6.471, 11.307], [4.571, 8.249, 7.556], [9.111, 3.733, 6.658], [1.251, 10.949, 9.158], [2.082, 3.205, 13.411], [4.461, 15.023, 11.925], [9.239, 10.912, 2.868], [0.93, 3.597, 5.517], [3.287, 1.112, 15.01], [11.919, 4.29, 14.337], [3.662, 14.352, 7.709], [14.046, 1.124, 0.55], [5.146, 1.27, 4.169], [9.312, 14.827, 4.926], [2.856, 2.599, 9.395], [13.392, 10.589, 8.897], [9.088, 3.165, 2.274], [10.058, 11.823, 14.899], [4.374, 13.36, 1.405], [1.068, 14.585, 14.52], [12.526, 12.91, 3.344], [6.162, 9.582, 1.175], [10.082, 1.103, 13.855], [4.016, 11.495, 7.719], [1.357, 13.012, 10.929], [4.944, 8.319, 4.76], [2.395, 3.396, 2.779], [14.134, 1.176, 9.45], [4.099, 12.31, 12.6], [1.146, 0.31, 3.405], [8.102, 6.433, 7.555], [8.232, 6.106, 14.668], [12.465, 8.943, 2.44], [0.883, 11.308, 1.646], [3.842, 9.448, 14.695], [5.879, 4.866, 4.334], [13.387, 13.204, 6.789], [10.436, 12.456, 12.163], [7.463, 9.632, 12.286], [13.953, 1.304, 12.288]]}}, "structure_relaxed_by_dft": {"cubic_cell_side_angstrom": 15.253, "positions_angstrom": {"Ge": [[10.488, 5.608, 1.508], [14.619, 7.122, 7.514], [15.169, 13.185, 3.576], [12.617, 3.325, 12.1], [13.146, 6.529, 13.396], [13.704, 13.397, 9.598], [8.666, 4.566, 4.229], [7.913, 13.238, 3.548], [8.8, 15.246, 10.952], [5.401, 15.231, 9.735], [3.422, 2.465, 7.094]], "Sb": [[0.629, 9.294, 4.437], [11.454, 8.489, 12.492], [2.655, 5.714, 4.565], [11.643, 1.36, 8.511], [6.635, 0.002, 6.228], [5.403, 8.09, 13.014], [3.399, 14.194, 4.215], [11.057, 6.789, 8.782], [12.614, 10.241, 4.991], [0.055, 3.958, 1.057], [13.261, 11.287, 0.908], [5.458, 10.956, 10.368]], "Te": [[7.468, 0.701, 13.303], [6.13, 3.755, 15.024], [14.424, 10.013, 13.703], [14.304, 5.236, 11.381], [7.216, 1.865, 9.424], [7.073, 12.247, 14.031], [3.006, 5.613, 10.276], [10.474, 9.677, 8.609], [11.691, 2.109, 3.524], [5.786, 5.761, 10.534], [9.644, 6.898, 3.773], [10.427, 14.631, 0.886], [11.055, 13.661, 9.13], [7.174, 13.342, 9.499], [3.435, 8.832, 11.152], [5.36, 4.263, 7.041], [13.436, 0.91, 6.12], [6.108, 12.609, 5.348], [3.89, 5.408, 14.944], [3.184, 10.41, 3.896], [15.152, 4.561, 8.08], [9.817, 10.429, 5.62], [12.502, 3.976, 7.196], [15.178, 7.444, 14.715], [0.658, 12.37, 5.957], [10.121, 8.419, 15.032], [13.72, 12.848, 12.465], [6.404, 7.083, 1.547], [10.427, 2.782, 10.864], [13.952, 8.043, 9.961], [13.364, 4.302, 3.189], [6.874, 14.431, 1.415], [7.101, 9.441, 8.479], [1.664, 8.11, 6.871], [6.526, 3.403, 11.949], [0.886, 6.92, 2.792], [12.69, 7.312, 5.798], [9.763, 6.569, 11.335], [5.123, 7.941, 7.339], [9.462, 3.539, 6.514], [1.287, 11.469, 9.996], [2.375, 3.431, 13.63], [4.525, 0.216, 12.197], [9.241, 11.131, 2.877], [1.151, 3.486, 5.597], [3.329, 1.307, 0.002], [12.089, 4.355, 14.466], [3.529, 15.034, 7.8], [14.266, 1.331, 0.409], [4.964, 1.264, 4.232], [9.197, 15.062, 4.913], [2.868, 2.881, 9.664], [13.178, 10.486, 8.698], [9.308, 3.096, 2.13], [10.253, 12.028, 14.915], [4.319, 13.348, 1.626], [1.137, 14.9, 14.863], [12.573, 13.028, 3.389], [6.309, 9.793, 1.114], [10.286, 0.953, 13.926], [3.428, 11.875, 8.334], [1.356, 13.512, 11.916], [5.13, 8.557, 4.675], [2.429, 3.333, 2.745], [14.262, 1.052, 9.566], [4.389, 12.735, 13.003], [0.976, 0.309, 3.467], [8.554, 5.896, 7.681], [8.328, 6.158, 14.871], [12.539, 8.991, 2.43], [0.779, 11.455, 1.793], [3.994, 9.786, 14.779], [6.034, 4.759, 4.395], [13.331, 13.381, 6.762], [10.799, 12.572, 12.257], [7.589, 10.044, 12.301], [14.144, 1.239, 12.384]]}}, "run_times": ["melt and quench on a learned NEP in LAMMPS, and an anneal on PET-MAD-S 1.6, 6 runs (100 atoms): 960 to 1,008 s each on 4 vCPUs (AMD EPYC).", "r²SCAN+rVV10 relaxation in VASP, 6 runs (100 atoms): 804 to 2,052 s each on 16 vCPUs (AMD EPYC, Intel Xeon).", "r²SCAN response to a field in VASP, with no result, 3 runs: 73 to 125 s each on 16 vCPUs (AMD EPYC, Intel Xeon).", "r²SCAN+rVV10 elastic constants in VASP, 6 runs (100 atoms): 898 to 2,511 s each on 16 vCPUs (AMD EPYC, Intel Xeon).", "HSE06 levels in VASP, 4 runs (100 atoms): 205 to 276 s each on 16 vCPUs (AMD EPYC, Intel Xeon).", "r²SCAN optical spectrum in VASP, 4 runs (100 atoms): 621 to 1,016 s each on 16 vCPUs (AMD EPYC, Intel Xeon).", "r²SCAN response to a field in VASP (100 atoms): 3,519 s on 16 vCPUs (AMD EPYC).", "r²SCAN+rVV10 force constants in VASP (100 atoms): 624 s on 16 vCPUs (AMD EPYC)."]}